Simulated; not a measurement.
{"formula": "Fe2GeP", "space_group": "P2_1/c", "property": "electric field gradients and quadrupole couplings", "method": {"name": "r²SCAN", "program": "dft", "known_error": "In our tests on 74 crystals, none a known magnet or with a U, 83 quadrupole couplings lay typically 10% from the measured ones, but small ones can be far off, and in four salts with nearly degenerate d orbitals Fe's Mössbauer splittings were mostly 1.6 to 3 times too large."}, "notes": ["The gradients are for atoms at rest. Vzz is the tensor's principal value of largest size. A coupling is the size of eQVzz/h, for the isotope's tabulated quadrupole moment Q (Stone, IAEA, INDC(NDS)-0833, 2021). A site's number counts its element's sites in the structure's order.", "The gradients are those of the magnetic state, whose order, uneven filling of the orbitals or slight distortion can give a site a gradient or an asymmetry that the structure's symmetry forbids. Where it makes a site's atoms differ, the largest is given. An NQR line leaves out the hyperfine field of that order, which would split it.", "The remaining notes are on the crystal's structure and ground state.", "r²SCAN puts the magnetic metals Cr, Fe and Co too low in energy beside many of their compounds, so one that has been made can seem unstable, most of all where that element is among its competing phases.", "r²SCAN can give a metal moments that are too large, or that the real one lacks, and can choose the wrong order."], "caution": "Some of these results are doubtful; see the notes after them.", "values": {"sites": {"Fe1": {"Vzz_1e21_V_per_m2": 3.74, "asymmetry": 0.25}, "Fe2": {"Vzz_1e21_V_per_m2": 2.35, "asymmetry": 0.99}, "Ge": {"Vzz_1e21_V_per_m2": 8.63, "asymmetry": 0.51, "Vzz_axis": "at 85° to its shortest bond (to Fe)", "isotope": "73Ge", "quadrupole_coupling_size_MHz": 40.9, "highest_NQR_line_MHz": 6.67}, "P": {"Vzz_1e21_V_per_m2": -4.31, "asymmetry": 0.69}}}, "structure": {"cell": {"a": 6.512, "b": 5.935, "c": 5.161, "beta": 89.7}, "sites": [["Fe", "4e", 0.0949, 0.201, 0.0069], ["Fe", "4e", 0.3342, 0.7093, 0.4989], ["Ge", "4e", 0.3744, 0.099, 0.3033], ["P", "4e", 0.1113, 0.5516, 0.1907]], "relaxed_in": "r²SCAN", "starting_structure": "a guess, made by putting other elements into another crystal's structure, and relaxing or resizing it with learned potentials"}, "ground_state": {"method": "r²SCAN", "program": "dft", "energy_above_hull_meV_per_atom": 83, "magnetic_order": "antiferromagnetic"}, "notes_on_the_results": {"notes": ["By Löwdin's projections, Ge's p orbital along the axis of Vzz holds 0.89 electrons, and the two across it 1.03 each on average. These counts move charge from anions to cations, so they compare only between sites with like neighbours, and to about 0.03 electron. In our tests an imbalance of under 0.2 electron followed the gradient poorly.", "At Fe1, Fe2 and P, a coarser mesh of k-points may change the gradient by up to a quarter, or by 0.04 × 10²¹ V/m² where it is small.", "Where the asymmetry is near 1, Vzz's sign and axis say little."]}, "run_times": {"this_property": ["r²SCAN single point with electric field gradients, 2 runs (16 atoms, spin-polarised): 2.3 min (420 k-points) and 6.3 min (990 k-points) on 16 vCPUs (AMD EPYC).", "r²SCAN single point (16 atoms, 420 k-points, spin-polarised): 3.2 min on 16 vCPUs (AMD EPYC).", "Together these used 3.1 vCPU-hours."]}}